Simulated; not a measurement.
{"formula": "ZnCrF6", "space_group": "R-3", "property": "magnetic ordering temperature, exchange couplings and magnons", "method": {"name": "r²SCAN+U (U = 1 eV on Cr) fit to collinear orders' energies, with a classical Monte Carlo", "program": "The DFT code and UppASD 6.0.2", "known_error": "On oxides and fluorides with a U it was mostly too low, and came within a quarter of the measured ordering temperature for 7 of 9 in our first test but only 1 of 11 in a second, where it gave 0.1 to 2 times the measured one, and it was far too high for a ferromagnetic iodide."}, "notes": ["The couplings are from the energies of collinear orders, with the relaxed crystal held. 20 runs were made, in cells of up to 32 atoms. The k-meshes have 24 to 60 points.", "The Curie–Weiss temperature is much rougher than an ordering temperature, and can have the wrong sign where couplings compete.", "A coupling's neighbours are the number of such pairs that an atom of its first site has, on average.", "With the same couplings, quantum spins S would have mean-field and Curie–Weiss temperatures (S + 1)/S times as large as these classical ones.", "With a U the couplings and magnons may still be too strong. Classical spins order too low, which can hide that in the temperature.", "The remaining notes are on the crystal's structure and ground state.", "In our tests on five chlorides and bromides, the gap in r²SCAN with a U was up to 1.5 eV too narrow. We have tested no fluoride, whose gap may be several eV too narrow.", "r²SCAN+U can choose the wrong magnetic order, or give one to a crystal that really has none."], "values": {"curie_temperature_K": 5.8, "mean_field_temperature_K": 7.5, "curie_weiss_temperature_K": 7.5, "model_keeps_the_order": true, "magnon_bandwidth_meV": 3.1, "spin_wave_stiffness_meV_Å2": 7.9, "exchange_stiffness_pJ_per_m": 0.07, "mean_spins_with_what_they_induce_μB": {"Cr": 2.0}, "chief_couplings": [{"pair": "Cr–Cr", "distance_Å": 4.98, "neighbours": 6, "J_meV": 0.07}, {"pair": "Cr–Cr", "distance_Å": 5.29, "neighbours": 6, "J_meV": 0.26}]}, "structure": {"cell": {"a": 4.98, "c": 13.337}, "sites": [["Zn", "3a", 0, 0, 0], ["Cr", "3b", 0, 0, 0.5], ["F", "18f", 0.0198, 0.3843, 0.2462]], "relaxed_in": "r²SCAN+U (U = 1 eV on Cr)", "starting_structure": "a calculated one from the Materials Project"}, "ground_state": {"method": "r²SCAN+U", "program": "dft", "energy_above_hull_meV_per_atom": 0, "magnetic_order": "ferromagnetic"}, "notes_on_the_results": {"notes": ["They are fitted to E = −Σ J e·e over pairs of unit vectors, so a positive J favours parallel spins. There are 7 couplings, out to 9.3 Å, which take in those of longer bonds. Of the couplings, 5 are too small to tell from none, and taken as none. The fit misses the energies by 0.00 meV per spin, where those energies span 1.5 meV per spin.", "All of one atom's couplings add up to: Cr +1.95 meV.", "In the model this order is stable against every small turn, so no spiral, canting or other order lies lower.", "The magnons are from linear spin-wave theory without anisotropy. Their stiffness is the geometric mean of three principal values that run from 5.7 to 15 meV Å²."]}, "run_times": {"this_property": ["r²SCAN+U single point, 4 runs (spin-polarised): from 10 s (16 atoms, 49 k-points) to 18 s (32 atoms, 25 k-points) on 4 vCPUs (AMD EPYC), summing to 55 s.", "r²SCAN+U single point, 16 runs (spin-polarised): from 6 s (16 atoms, 60 k-points) to 21 s (32 atoms, 36 k-points) on 16 vCPUs, summing to 3.6 min.", "UppASD, classical Heisenberg Monte Carlo temperature scan with the model's ground state and spin waves (1 spin and 6 couplings per cell, supercells of some thousands of spins): 23 s on 16 vCPUs (AMD EPYC).", "Together these used 68 vCPU-minutes."]}}